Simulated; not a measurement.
{"material": "amorphous Al₀.₆Hf₀.₄O₁.₇ on SiGe", "family": "amorphous insulators on silicon, germanium and other cubic channels", "design": {"channel": "SiGe", "host": "Al", "guest": "Hf", "share": 0.4, "nitrogen": 0}, "what": "one periodic stack of amorphous Al₀.₆Hf₀.₄O₁.₇ and SiGe(001), with two interfaces", "formula": "Al30Hf20Ge44O101Si44", "method": "A stack is periodic, with two abrupt interfaces on SiGe(001), and has no native oxide, interlayer, hydrogen or fixed charge. The insulator has just enough extra anions to take the electrons of the faces' cut bonds. The channel is an unstrained, ordered cell of eight atoms, and not a random alloy. The insulator was melted and quenched between the faces by the learned potential PET-MAD, with every mass set to 25 u, under restraints that keep the channel whole, its back bonds free of anions, the anions apart and the film unpolarised. Then r²SCAN relaxed it for up to about eight steps at one k-point, with the channel's inner planes held, and lined up the two sides by the potentials at their atoms. The insulator's edges are medians over 6 cells of the glass alone, which PET-MAD quenched and r²SCAN relaxed. They are from PBE0 with 1/ε∞ of exact exchange, in one snapshot of PET-MAD's zero-point and 300 K vibrations. The channel's edges are HSE06's at r²SCAN's lattice, with the valence edge raised as spin–orbit coupling raises r²SCAN's. The code is our DFT code, but for the channel's lattice and spin–orbit shift and the glass's ε∞, which are VASP's.", "check_against_measurements": {"summary": "This method failed its check, against internal photoemission from one group on 12 channels and photoemission from seven groups on silicon. Between channels, a change in the insulator's conduction edge over the channel's valence edge was 0.68 eV off (root mean square), where 0.5 was allowed and predicting no change gives 0.70. A change of insulator was 0.69 eV off for electrons, against 0.64, and 0.87 for holes, against 0.92. Without silica, both were about twice as far off as predicting no change. Against internal photoemission, the conduction edges of insulators other than silica lay 0.5 eV too low on silicon, on average, and 0.5 eV too high on germanium. Barriers for holes were 0.7 eV too high on average, and Al₂O₃'s and HfO₂'s on silicon 0.9 to 2.3 eV too high. Nine of the alloy channels weren't compared, SiGe among them. The channel's gap, which the barrier for electrons subtracts, is unchecked, as are the density, the permittivity and the bonds.", "properties": {}}, "caveats": ["The potential feels no long-range field, and it sets where the ions near the interface end up, and so the interface's dipole. Melting eight pairs again in r²SCAN moved their mean barriers by up to 0.7 eV, and the standard errors leave that out.", "A stack has a gap if r²SCAN gives it over 0.3 eV at its one k-point. The others are averaged in, and the mean is unsound if they are the majority.", "By our own rule, a cell is partly crystallised if its cations' strongest Bragg peak is over half a perfect crystal's. Glassy ones have 0.15 to 0.4 of it, and some lie between.", "The hybrid's gaps of these glasses can miss those of real films by about 2 eV either way. Silica's is 9.9 eV against a measured 8.9 (Afanas'ev and Stesmans, 2000)."], "this_stack": {"electron_barrier_ev": 2.105, "hole_barrier_ev": 3.826, "r2scan_gap_at_one_k_point_ev": 0.669}, "mean_of_all_stacks": {"electron_barrier_ev": 2.112, "hole_barrier_ev": 3.82, "percent_with_a_gap": 100.0}, "partly_crystallised": false, "strongest_bragg_peak_of_the_cations": 0.254, "mean_atom_of_the_channel_faces": {"bonds_to_insulator_anions": 1.938, "bonds_to_insulator_cations": 0.0, "bonds_along_the_face": 0.0, "share_with_under_four_bonds": 0.062}, "largest_force_left_ev_angstrom": 0.084, "quench_ps": 14.4, "structure_from_learned_potential": {"lattice_angstrom": [[11.106, 0.0, 0.0], [0.0, 11.106, 0.0], [0.0, 0.0, 31.677]], "sites_fractional": [["Si", 0.0265, 0.02, 0.4387], ["Ge", 0.233, 0.2319, 0.4313], ["Si", 0.9876, 0.4761, 0.4355], ["Ge", 0.2606, 0.7366, 0.4283], ["Si", 0.5093, 0.9867, 0.4612], ["Ge", 0.7712, 0.2729, 0.4391], ["Si", 0.5366, 0.5027, 0.4377], ["Ge", 0.7392, 0.7179, 0.4388], ["Si", 0.1182, 0.3715, 0.3902], ["Ge", 0.3999, 0.1145, 0.402], ["Si", 0.1232, 0.8755, 0.3949], ["Ge", 0.3951, 0.6084, 0.3916], ["Si", 0.6321, 0.3726, 0.3913], ["Ge", 0.8795, 0.1202, 0.3966], ["Si", 0.6136, 0.8703, 0.4035], ["Ge", 0.8841, 0.6196, 0.3927], ["Si", 0.9971, 0.2446, 0.3494], ["Ge", 0.2569, 0.003, 0.3534], ["Si", 0.0043, 0.7499, 0.3508], ["Ge", 0.2466, 0.4986, 0.3497], ["Si", 0.5034, 0.2458, 0.3522], ["Ge", 0.7405, 0.9964, 0.3554], ["Si", 0.5064, 0.7528, 0.3516], ["Ge", 0.7508, 0.5023, 0.3488], ["Si", 0.1223, 0.125, 0.3068], ["Ge", 0.3778, 0.375, 0.3068], ["Si", 0.1223, 0.625, 0.3068], ["Ge", 0.3778, 0.875, 0.3068], ["Si", 0.6223, 0.125, 0.3068], ["Ge", 0.8778, 0.375, 0.3068], ["Si", 0.6223, 0.625, 0.3068], ["Ge", 0.8778, 0.875, 0.3068], ["Si", 0.0027, 0.0, 0.263], ["Ge", 0.2472, 0.25, 0.263], ["Si", 0.0027, 0.5, 0.263], ["Ge", 0.2472, 0.75, 0.263], ["Si", 0.5027, 0.0, 0.263], ["Ge", 0.7472, 0.25, 0.263], ["Si", 0.5027, 0.5, 0.263], ["Ge", 0.7472, 0.75, 0.263], ["Si", 0.1223, 0.375, 0.2191], ["Ge", 0.3778, 0.125, 0.2191], ["Si", 0.1223, 0.875, 0.2191], ["Ge", 0.3778, 0.625, 0.2191], ["Si", 0.6223, 0.375, 0.2191], ["Ge", 0.8778, 0.125, 0.2191], ["Si", 0.6223, 0.875, 0.2191], ["Ge", 0.8778, 0.625, 0.2191], ["Si", 0.0027, 0.25, 0.1753], ["Ge", 0.2472, 0.0, 0.1753], ["Si", 0.0027, 0.75, 0.1753], ["Ge", 0.2472, 0.5, 0.1753], ["Si", 0.5027, 0.25, 0.1753], ["Ge", 0.7472, 0.0, 0.1753], ["Si", 0.5027, 0.75, 0.1753], ["Ge", 0.7472, 0.5, 0.1753], ["Si", 0.1223, 0.125, 0.1315], ["Ge", 0.3778, 0.375, 0.1315], ["Si", 0.1223, 0.625, 0.1315], ["Ge", 0.3778, 0.875, 0.1315], ["Si", 0.6223, 0.125, 0.1315], ["Ge", 0.8778, 0.375, 0.1315], ["Si", 0.6223, 0.625, 0.1315], ["Ge", 0.8778, 0.875, 0.1315], ["Si", 0.0081, 0.9941, 0.0874], ["Ge", 0.2462, 0.2515, 0.0875], ["Si", 0.0014, 0.5037, 0.0851], ["Ge", 0.2445, 0.7487, 0.0845], ["Si", 0.501, 0.0024, 0.0871], ["Ge", 0.7473, 0.2524, 0.0862], ["Si", 0.5051, 0.5002, 0.0879], ["Ge", 0.7424, 0.7553, 0.0883], ["Si", 0.1262, 0.377, 0.0416], ["Ge", 0.3773, 0.1272, 0.0443], ["Si", 0.1192, 0.8728, 0.038], ["Ge", 0.3841, 0.6244, 0.0436], ["Si", 0.6255, 0.3836, 0.0419], ["Ge", 0.8888, 0.1276, 0.0468], ["Si", 0.6183, 0.8789, 0.0427], ["Ge", 0.8724, 0.6372, 0.0441], ["Si", 0.0256, 0.2292, 0.0021], ["Ge", 0.2371, 0.0203, 0.9963], ["Si", 0.9689, 0.7698, 0.9955], ["Ge", 0.2846, 0.4746, 0.9978], ["Si", 0.4907, 0.2645, 0.0032], ["Ge", 0.7707, 0.9917, 0.0024], ["Si", 0.5084, 0.7434, 0.9994], ["Ge", 0.7244, 0.5428, 0.997], ["O", 0.2748, 0.5208, 0.9428], ["Al", 0.6611, 0.953, 0.8193], ["O", 0.5235, 0.7995, 0.7276], ["O", 0.7614, 0.1867, 0.6777], ["O", 0.583, 0.1793, 0.8793], ["O", 0.487, 0.1977, 0.533], ["O", 0.3947, 0.6709, 0.7922], ["Hf", 0.1596, 0.4294, 0.8914], ["O", 0.8285, 0.9806, 0.6376], ["O", 0.9658, 0.8227, 0.5521], ["Hf", 0.6215, 0.3611, 0.8671], ["Al", 0.9844, 0.4833, 0.7243], ["Hf", 0.0849, 0.9048, 0.8503], ["O", 0.8325, 0.343, 0.6223], ["Hf", 0.9352, 0.6416, 0.8981], ["O", 0.5683, 0.0696, 0.8012], ["Al", 0.4356, 0.1816, 0.5882], ["Hf", 0.6432, 0.6898, 0.6159], ["Al", 0.6426, 0.167, 0.5232], ["O", 0.0737, 0.0446, 0.8884], ["O", 0.8856, 0.3822, 0.4503], ["O", 0.6087, 0.6496, 0.9795], ["O", 0.4885, 0.5883, 0.6217], ["Hf", 0.7889, 0.8955, 0.9083], ["Al", 0.0093, 0.973, 0.5349], ["O", 0.1653, 0.0341, 0.8135], ["O", 0.2899, 0.249, 0.5764], ["O", 0.2103, 0.2782, 0.917], ["O", 0.7481, 0.2953, 0.9132], ["O", 0.1293, 0.2158, 0.7546], ["O", 0.4775, 0.4788, 0.7451], ["O", 0.3459, 0.563, 0.6853], ["O", 0.0049, 0.6865, 0.9562], ["Hf", 0.8927, 0.8741, 0.7528], ["O", 0.3175, 0.7786, 0.5608], ["O", 0.7696, 0.9837, 0.8566], ["Al", 0.8687, 0.3792, 0.9322], ["O", 0.3641, 0.9857, 0.7506], ["O", 0.5557, 0.8367, 0.8335], ["O", 0.8194, 0.7455, 0.4841], ["Hf", 0.2896, 0.5772, 0.7459], ["Hf", 0.3827, 0.3399, 0.5184], ["O", 0.7745, 0.8081, 0.7023], ["O", 0.3934, 0.3604, 0.9853], ["O", 0.9461, 0.2893, 0.9664], ["O", 0.5007, 0.3504, 0.5922], ["Hf", 0.8849, 0.5284, 0.6157], ["O", 0.1681, 0.9448, 0.5461], ["O", 0.0244, 0.4588, 0.7793], ["O", 0.5845, 0.0294, 0.7097], ["Hf", 0.5698, 0.7183, 0.7852], ["O", 0.6243, 0.6194, 0.8381], ["O", 0.3621, 0.5113, 0.5452], ["Hf", 0.2051, 0.1494, 0.8735], ["Hf", 0.014, 0.1538, 0.7098], ["O", 0.4785, 0.4236, 0.475], ["Al", 0.0075, 0.6311, 0.7932], ["Hf", 0.134, 0.3192, 0.604], ["O", 0.0623, 0.378, 0.5534], ["Al", 0.6619, 0.1677, 0.9274], ["O", 0.1436, 0.6254, 0.5498], ["O", 0.419, 0.8097, 0.967], ["O", 0.5865, 0.8775, 0.9101], ["O", 0.0535, 0.8905, 0.6271], ["Al", 0.1369, 0.3474, 0.7869], ["Al", 0.2322, 0.0813, 0.7652], ["O", 0.9266, 0.6384, 0.7433], ["O", 0.8454, 0.703, 0.6321], ["O", 0.7523, 0.7192, 0.899], ["O", 0.909, 0.0458, 0.7425], ["O", 0.3615, 0.1769, 0.7862], ["O", 0.1318, 0.1164, 0.4478], ["O", 0.7468, 0.4069, 0.828], ["O", 0.4068, 0.0115, 0.5818], ["O", 0.2692, 0.4392, 0.6241], ["Al", 0.4621, 0.9711, 0.633], ["O", 0.805, 0.5159, 0.9494], ["Al", 0.7563, 0.555, 0.8147], ["O", 0.0294, 0.1941, 0.6419], ["O", 0.7226, 0.862, 0.779], ["O", 0.7033, 0.5133, 0.6011], ["O", 0.2565, 0.7647, 0.7228], ["O", 0.1183, 0.1271, 0.9862], ["Al", 0.5965, 0.732, 0.879], ["O", 0.2791, 0.4072, 0.7716], ["O", 0.3145, 0.503, 0.8645], ["O", 0.6442, 0.6265, 0.682], ["Al", 0.4741, 0.1545, 0.8372], ["O", 0.7177, 0.2633, 0.4904], ["O", 0.3985, 0.9412, 0.4905], ["O", 0.6253, 0.3576, 0.665], ["O", 0.9749, 0.9711, 0.4819], ["O", 0.954, 0.8283, 0.8886], ["O", 0.2509, 0.8388, 0.8681], ["O", 0.5393, 0.4653, 0.9078], ["O", 0.5021, 0.1314, 0.639], ["Al", 0.5981, 0.1825, 0.6837], ["O", 0.7014, 0.7476, 0.563], ["O", 0.1527, 0.0254, 0.7135], ["Hf", 0.1608, 0.8629, 0.6796], ["Al", 0.9022, 0.848, 0.6513], ["Hf", 0.2727, 0.6692, 0.8437], ["Al", 0.2915, 0.6473, 0.5305], ["Al", 0.4868, 0.0892, 0.7533], ["O", 0.2898, 0.9974, 0.9442], ["O", 0.893, 0.6162, 0.8327], ["Al", 0.6644, 0.3534, 0.605], ["O", 0.3718, 0.0686, 0.8695], ["O", 0.7479, 0.0448, 0.9475], ["O", 0.28, 0.6967, 0.4798], ["O", 0.8672, 0.8713, 0.9773], ["O", 0.9076, 0.5839, 0.5541], ["Hf", 0.1303, 0.7866, 0.5816], ["O", 0.1686, 0.641, 0.7924], ["Al", 0.4272, 0.3322, 0.7707], ["O", 0.256, 0.2956, 0.4817], ["O", 0.9429, 0.0897, 0.5624], ["O", 0.3475, 0.914, 0.6663], ["O", 0.6177, 0.0404, 0.4889], ["Al", 0.8398, 0.7294, 0.5374], ["Hf", 0.5191, 0.5044, 0.6849], ["Al", 0.1925, 0.5514, 0.6566], ["O", 0.7062, 0.6077, 0.7635], ["O", 0.5082, 0.236, 0.7291], ["O", 0.0521, 0.5316, 0.4763], ["O", 0.1768, 0.7031, 0.6381], ["O", 0.5802, 0.8612, 0.6424], ["O", 0.1326, 0.5283, 0.7085], ["O", 0.8443, 0.5043, 0.6865], ["Al", 0.8068, 0.3407, 0.6794], ["O", 0.698, 0.2034, 0.5774], ["O", 0.9919, 0.8361, 0.6996], ["Al", 0.4034, 0.4773, 0.5978], ["O", 0.1491, 0.307, 0.8407], ["Al", 0.3808, 0.8604, 0.7187], ["O", 0.5624, 0.1887, 0.9686], ["Al", 0.6328, 0.8817, 0.6963], ["Al", 0.4068, 0.5411, 0.9094], ["Hf", 0.3995, 0.8951, 0.9098], ["O", 0.9406, 0.3244, 0.7125], ["Al", 0.7819, 0.6386, 0.714], ["O", 0.053, 0.4754, 0.6322], ["Al", 0.33, 0.9304, 0.5409], ["Hf", 0.8575, 0.1387, 0.6124], ["O", 0.1116, 0.6255, 0.8737], ["O", 0.6258, 0.607, 0.4548], ["Al", 0.0381, 0.5188, 0.5304], ["O", 0.4961, 0.3152, 0.8223], ["O", 0.4339, 0.6951, 0.8909], ["O", 0.0027, 0.8167, 0.7989], ["O", 0.9794, 0.4521, 0.9011]]}, "structure_after_r2scan": {"lattice_angstrom": [[11.106, 0.0, 0.0], [0.0, 11.106, 0.0], [0.0, 0.0, 31.677]], "sites_fractional": [["Si", 0.025, 0.0202, 0.4382], ["Ge", 0.2281, 0.233, 0.4314], ["Si", 0.9845, 0.4767, 0.4352], ["Ge", 0.2597, 0.7373, 0.4277], ["Si", 0.5021, 0.9925, 0.4599], ["Ge", 0.7696, 0.2746, 0.4387], ["Si", 0.5335, 0.5035, 0.4365], ["Ge", 0.734, 0.7184, 0.4385], ["Si", 0.116, 0.3715, 0.3905], ["Ge", 0.3975, 0.1208, 0.4029], ["Si", 0.1207, 0.875, 0.3948], ["Ge", 0.3932, 0.6093, 0.3911], ["Si", 0.6314, 0.3722, 0.3914], ["Ge", 0.8772, 0.121, 0.3971], ["Si", 0.6101, 0.8706, 0.4043], ["Ge", 0.8811, 0.6221, 0.3933], ["Si", 0.9956, 0.2443, 0.3494], ["Ge", 0.2571, 0.0029, 0.3536], ["Si", 0.0024, 0.7489, 0.3503], ["Ge", 0.2448, 0.4973, 0.3495], ["Si", 0.5031, 0.247, 0.3518], ["Ge", 0.7394, 0.9956, 0.3551], ["Si", 0.5058, 0.7529, 0.3511], ["Ge", 0.7507, 0.5018, 0.3488], ["Si", 0.1223, 0.125, 0.3068], ["Ge", 0.3778, 0.375, 0.3068], ["Si", 0.1223, 0.625, 0.3068], ["Ge", 0.3778, 0.875, 0.3068], ["Si", 0.6223, 0.125, 0.3068], ["Ge", 0.8778, 0.375, 0.3068], ["Si", 0.6223, 0.625, 0.3068], ["Ge", 0.8778, 0.875, 0.3068], ["Si", 0.0027, 0.0, 0.263], ["Ge", 0.2472, 0.25, 0.263], ["Si", 0.0027, 0.5, 0.263], ["Ge", 0.2472, 0.75, 0.263], ["Si", 0.5027, 0.0, 0.263], ["Ge", 0.7472, 0.25, 0.263], ["Si", 0.5027, 0.5, 0.263], ["Ge", 0.7472, 0.75, 0.263], ["Si", 0.1223, 0.375, 0.2191], ["Ge", 0.3778, 0.125, 0.2191], ["Si", 0.1223, 0.875, 0.2191], ["Ge", 0.3778, 0.625, 0.2191], ["Si", 0.6223, 0.375, 0.2191], ["Ge", 0.8778, 0.125, 0.2191], ["Si", 0.6223, 0.875, 0.2191], ["Ge", 0.8778, 0.625, 0.2191], ["Si", 0.0027, 0.25, 0.1753], ["Ge", 0.2472, 0.0, 0.1753], ["Si", 0.0027, 0.75, 0.1753], ["Ge", 0.2472, 0.5, 0.1753], ["Si", 0.5027, 0.25, 0.1753], ["Ge", 0.7472, 0.0, 0.1753], ["Si", 0.5027, 0.75, 0.1753], ["Ge", 0.7472, 0.5, 0.1753], ["Si", 0.1223, 0.125, 0.1315], ["Ge", 0.3778, 0.375, 0.1315], ["Si", 0.1223, 0.625, 0.1315], ["Ge", 0.3778, 0.875, 0.1315], ["Si", 0.6223, 0.125, 0.1315], ["Ge", 0.8778, 0.375, 0.1315], ["Si", 0.6223, 0.625, 0.1315], ["Ge", 0.8778, 0.875, 0.1315], ["Si", 0.0047, 0.9962, 0.0874], ["Ge", 0.2454, 0.2524, 0.0878], ["Si", 0.0001, 0.5042, 0.0855], ["Ge", 0.2422, 0.7502, 0.0851], ["Si", 0.4993, 0.0033, 0.0874], ["Ge", 0.7456, 0.2537, 0.0868], ["Si", 0.5028, 0.5014, 0.0883], ["Ge", 0.7418, 0.7559, 0.0884], ["Si", 0.1235, 0.3775, 0.0418], ["Ge", 0.376, 0.1279, 0.0443], ["Si", 0.1158, 0.8734, 0.038], ["Ge", 0.38, 0.6251, 0.0441], ["Si", 0.6231, 0.3837, 0.0424], ["Ge", 0.8848, 0.1297, 0.0463], ["Si", 0.6159, 0.8792, 0.0427], ["Ge", 0.8708, 0.6361, 0.044], ["Si", 0.0227, 0.2309, 0.0021], ["Ge", 0.2324, 0.0222, 0.9983], ["Si", 0.9646, 0.7707, 0.996], ["Ge", 0.2816, 0.4743, 0.9986], ["Si", 0.4878, 0.2671, 0.0038], ["Ge", 0.7678, 0.9919, 0.0032], ["Si", 0.5063, 0.7421, 0.0003], ["Ge", 0.721, 0.5419, 0.9978], ["O", 0.2692, 0.5206, 0.9433], ["Al", 0.6515, 0.9558, 0.8197], ["O", 0.5133, 0.8025, 0.7275], ["O", 0.7546, 0.1903, 0.6784], ["O", 0.5761, 0.1796, 0.8794], ["O", 0.4818, 0.2035, 0.5331], ["O", 0.3864, 0.6743, 0.7923], ["Hf", 0.1518, 0.4317, 0.8918], ["O", 0.8215, 0.9852, 0.6376], ["O", 0.9599, 0.8266, 0.5518], ["Hf", 0.6157, 0.361, 0.8673], ["Al", 0.9753, 0.4894, 0.7243], ["Hf", 0.078, 0.907, 0.851], ["O", 0.8257, 0.3469, 0.6229], ["Hf", 0.9266, 0.6432, 0.8988], ["O", 0.5575, 0.0714, 0.8014], ["Al", 0.4301, 0.1875, 0.5883], ["Hf", 0.6356, 0.6935, 0.6159], ["Al", 0.6366, 0.1706, 0.5225], ["O", 0.0678, 0.0473, 0.8884], ["O", 0.8824, 0.3841, 0.4506], ["O", 0.6062, 0.6485, 0.9804], ["O", 0.481, 0.5919, 0.6214], ["Hf", 0.7812, 0.8974, 0.9086], ["Al", 0.0031, 0.9772, 0.5343], ["O", 0.1556, 0.0363, 0.813], ["O", 0.2839, 0.2546, 0.5774], ["O", 0.2, 0.2795, 0.9162], ["O", 0.7431, 0.2949, 0.913], ["O", 0.1181, 0.2204, 0.755], ["O", 0.4692, 0.4811, 0.7449], ["O", 0.3377, 0.5694, 0.6854], ["O", 0.9991, 0.689, 0.9561], ["Hf", 0.8831, 0.875, 0.7531], ["O", 0.3117, 0.7838, 0.5601], ["O", 0.7599, 0.9858, 0.8571], ["Al", 0.8632, 0.3795, 0.9323], ["O", 0.354, 0.99, 0.7502], ["O", 0.547, 0.839, 0.8339], ["O", 0.8139, 0.7458, 0.4842], ["Hf", 0.2809, 0.5822, 0.746], ["Hf", 0.3769, 0.3445, 0.5173], ["O", 0.7644, 0.8112, 0.7026], ["O", 0.3892, 0.3609, 0.9854], ["O", 0.9429, 0.2903, 0.9661], ["O", 0.495, 0.3541, 0.5936], ["Hf", 0.8783, 0.5331, 0.6159], ["O", 0.1616, 0.9501, 0.5459], ["O", 0.015, 0.4649, 0.779], ["O", 0.5763, 0.0325, 0.7102], ["Hf", 0.5617, 0.7217, 0.7854], ["O", 0.6174, 0.6235, 0.8379], ["O", 0.3561, 0.5146, 0.5451], ["Hf", 0.1954, 0.1543, 0.8715], ["Hf", 0.0022, 0.1577, 0.7105], ["O", 0.4725, 0.4253, 0.4739], ["Al", 0.9989, 0.6371, 0.7937], ["Hf", 0.1276, 0.3233, 0.6043], ["O", 0.0561, 0.3821, 0.554], ["Al", 0.6559, 0.1681, 0.9275], ["O", 0.1385, 0.6289, 0.5497], ["O", 0.4159, 0.8036, 0.967], ["O", 0.5791, 0.8792, 0.9104], ["O", 0.0464, 0.8946, 0.6267], ["Al", 0.1266, 0.3531, 0.7865], ["Al", 0.222, 0.086, 0.7647], ["O", 0.9176, 0.6469, 0.7436], ["O", 0.8394, 0.7073, 0.6327], ["O", 0.7441, 0.7208, 0.8994], ["O", 0.9013, 0.0466, 0.7435], ["O", 0.3511, 0.1816, 0.7859], ["O", 0.1316, 0.1145, 0.4485], ["O", 0.7399, 0.4101, 0.8286], ["O", 0.399, 0.0168, 0.5815], ["O", 0.2621, 0.4445, 0.6246], ["Al", 0.4539, 0.9758, 0.6327], ["O", 0.7992, 0.5162, 0.9494], ["Al", 0.7483, 0.5577, 0.8146], ["O", 0.0206, 0.1988, 0.6425], ["O", 0.7122, 0.8651, 0.7791], ["O", 0.6973, 0.5171, 0.6012], ["O", 0.2463, 0.7698, 0.7226], ["O", 0.1158, 0.1292, 0.9862], ["Al", 0.5888, 0.7339, 0.8793], ["O", 0.2697, 0.4112, 0.7712], ["O", 0.3065, 0.5048, 0.8646], ["O", 0.6362, 0.6296, 0.6818], ["Al", 0.4659, 0.1578, 0.8376], ["O", 0.7148, 0.2647, 0.4901], ["O", 0.3908, 0.9469, 0.4896], ["O", 0.6193, 0.3619, 0.6658], ["O", 0.9692, 0.9748, 0.4814], ["O", 0.9461, 0.8308, 0.8888], ["O", 0.2432, 0.8403, 0.8689], ["O", 0.5324, 0.4658, 0.9073], ["O", 0.4959, 0.1352, 0.639], ["Al", 0.5914, 0.185, 0.6843], ["O", 0.6968, 0.7513, 0.5636], ["O", 0.1441, 0.0323, 0.7131], ["Hf", 0.1516, 0.8688, 0.6794], ["Al", 0.8959, 0.8531, 0.6509], ["Hf", 0.2648, 0.671, 0.8441], ["Al", 0.2864, 0.6511, 0.5304], ["Al", 0.4764, 0.093, 0.7534], ["O", 0.2876, 0.9942, 0.9467], ["O", 0.884, 0.6199, 0.8329], ["Al", 0.6582, 0.3576, 0.6056], ["O", 0.3612, 0.0758, 0.8694], ["O", 0.7421, 0.0455, 0.9484], ["O", 0.2762, 0.6985, 0.4795], ["O", 0.8618, 0.871, 0.978], ["O", 0.9025, 0.5877, 0.5545], ["Hf", 0.1244, 0.7905, 0.581], ["O", 0.1601, 0.6456, 0.7926], ["Al", 0.418, 0.3359, 0.7709], ["O", 0.2486, 0.2997, 0.4819], ["O", 0.9363, 0.0927, 0.5626], ["O", 0.3386, 0.92, 0.666], ["O", 0.61, 0.0436, 0.4889], ["Al", 0.8343, 0.7323, 0.5373], ["Hf", 0.5104, 0.5084, 0.6849], ["Al", 0.1851, 0.5566, 0.6567], ["O", 0.6973, 0.6094, 0.7633], ["O", 0.4987, 0.2389, 0.7289], ["O", 0.0479, 0.5337, 0.4762], ["O", 0.1684, 0.7075, 0.6378], ["O", 0.5712, 0.8651, 0.6425], ["O", 0.1236, 0.5341, 0.7083], ["O", 0.8374, 0.5096, 0.687], ["Al", 0.7988, 0.3449, 0.6798], ["O", 0.6915, 0.2082, 0.5773], ["O", 0.983, 0.8428, 0.6994], ["Al", 0.3961, 0.4797, 0.5976], ["O", 0.139, 0.3138, 0.8402], ["Al", 0.3713, 0.8648, 0.7184], ["O", 0.5586, 0.192, 0.9688], ["Al", 0.6233, 0.8847, 0.6966], ["Al", 0.3997, 0.5413, 0.9093], ["Hf", 0.3924, 0.8928, 0.9113], ["O", 0.9314, 0.3293, 0.7132], ["Al", 0.7727, 0.6433, 0.714], ["O", 0.0458, 0.4793, 0.6324], ["Al", 0.3231, 0.9358, 0.5401], ["Hf", 0.8509, 0.1428, 0.6121], ["O", 0.1033, 0.6286, 0.8733], ["O", 0.6232, 0.6059, 0.4546], ["Al", 0.0325, 0.5225, 0.5302], ["O", 0.4889, 0.3174, 0.8225], ["O", 0.4267, 0.6952, 0.8909], ["O", 0.9933, 0.8199, 0.7996], ["O", 0.9718, 0.4545, 0.9011]]}, "definitions": "The barrier for holes is the channel's valence edge less the insulator's, and that for electrons is the insulator's conduction edge less the channel's. By our own rule, the glass's valence edge passes over one filled level for every 20 anions, which in oxides usually puts it 0.2 to 0.7 eV under the highest, and with nitrogen can put it further. Its conduction edge passes over up to as many empty levels that are spread over fewer than ten atoms.", "run_times": ["r²SCAN and HSE06 on the channel's crystal in our DFT code (8 atoms): 40 s on 16 vCPUs (AMD EPYC).", "melt, quench and vibrations of the glass with PET-MAD, 6 runs (108 atoms): 1,012 to 2,528 s each on 4 vCPUs (AMD EPYC, Intel Xeon).", "r²SCAN relaxation of the glass in our DFT code, 6 runs (108 atoms): 90 to 277 s each on 16 vCPUs (AMD EPYC, Intel Xeon).", "levels of the glass in our DFT code, once with HSE06 and twice with dielectric-dependent PBE0, 6 runs (108 atoms): 257 to 540 s each on 16 vCPUs (AMD EPYC, Intel Xeon).", "melt and quench of the insulator on the channel with PET-MAD, 10 runs (239 atoms): 541 to 3,159 s each on 16 vCPUs (AMD EPYC, Intel Xeon).", "r²SCAN relaxation of the stack in our DFT code, 10 runs (239 atoms): 146 to 323 s each on 16 vCPUs (AMD EPYC, Intel Xeon)."]}